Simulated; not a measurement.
{"formula": "Ba2ScRhO6", "space_group": "Fm-3m", "property": "orbital make-up of the electronic states", "method": {"name": "r²SCAN, with Löwdin's projections of the states", "program": "our DFT code", "known_error": "In our tests on 61 crystals, our DFT code and VASP agreed within 0.05 eV on a centre and 1 point on a share nine times in ten, but another choice of orbitals often changes a share by 10 to 60% of itself, and typically moves a centre by 0.1 eV, or by 0.3 for an early metal's d and 0.7 for a metal's p."}, "notes": ["Our DFT code projects the states on free atoms' orbitals, made orthogonal by Löwdin's method, and our own script averages over energy, so counts and shares are approximate.", "A shell's centre is the mean energy of the middle 80% of its filled states, over all its element's atoms, and its marks are the means around their 10% and 90% points. Its count includes its share of the bonds, so a formally empty shell has one too.", "What a shell has below the lowest energy that is counted, as in the 2s bands of N, O and F, is left out, so its count can be short.", "Energies are from the Fermi level, and states are counted down to −12 eV, or −17 for Ba 5p. A shell may have gaps between its marks, so its centre is a mean and needn't be a level. Weight in a distant band can pull a mark far out, and the centre too.", "Densities of states are of both spins, and are converged to about 5%, except beside narrow peaks and in dips. Those at the Fermi level are averaged over about 0.1 eV, so beside a steep edge they take in its tail.", "The rest of the states lies in shells that aren't named, such as most elements' outer s, or in no orbital, as between the atoms. Most metals' empty p shells aren't projected on, so their neighbours' counts and shares take in part of that weight.", "The empty d shell of Ba is projected on for the shares, and not for the counts.", "The d shells of Ba and Sc are wide enough to take in part of the neighbours' states, so their weight in the filled states and at the Fermi level can be too high.", "These states are calculated without spin–orbit coupling, which would split Ba 5p.", "The remaining notes are on the crystal's structure and ground state.", "Without a U, r²SCAN can turn an insulating oxide or halide with moments into a metal.", "r²SCAN can give a metal moments that are too large, or that the real one lacks, and can choose the wrong order."], "caution": "The crystal's structure or ground state is in some doubt; see the notes after the results.", "values": {"filled_shells": {"Ba 5p": {"electrons_per_atom": 5.9, "centre_eV": -11.0, "lower_mark_eV": -11.3, "upper_mark_eV": -9.6}, "Sc 3d": {"electrons_per_atom": 1.3, "centre_eV": -3.31, "lower_mark_eV": -6.5, "upper_mark_eV": -1.4}, "Rh 4d": {"electrons_per_atom": 6.7, "centre_eV": -4.36, "lower_mark_eV": -6.0, "upper_mark_eV": -0.6}, "O 2p": {"electrons_per_atom": 5.0, "centre_eV": -2.76, "lower_mark_eV": -5.4, "upper_mark_eV": -1.1}}, "states_at_the_fermi_level_per_eV_per_atom": 0.32, "mean_states_per_eV_per_atom_in_ranges_from_the_fermi_level": {"−1.5 to 0 eV": 0.53, "−0.3 to 0 eV": 0.24, "0 to 0.3 eV": 0.41, "0 to 1.5 eV": 0.13}, "shares_at_the_fermi_level_percent": {"Rh 4d": 47, "O 2p": 44, "Ba 5d": 3, "Sc 3d": 2, "the rest": 3}, "states_at_the_fermi_level_per_eV_per_atom_of_its_element": {"Ba 5d": 0.056, "Sc 3d": 0.077, "Rh 4d": 1.52, "O 2p": 0.23}}, "structure": {"cell": {"a": 8.126}, "sites": [["Ba", "8c", 0.25, 0.25, 0.25], ["Sc", "4a", 0, 0, 0], ["Rh", "4b", 0.5, 0.5, 0.5], ["O", "24e", 0.2579, 0, 0]], "relaxed_in": "r²SCAN", "starting_structure": "a calculated one from the Alexandria database"}, "ground_state": {"method": "r²SCAN", "program": "our DFT code", "energy_above_hull_meV_per_atom": 0, "magnetic_order": "ferromagnetic"}, "notes_on_the_results": {"notes": ["Within 1.5 eV of the Fermi level the density of states, per eV and atom and averaged over about 0.1 eV, is highest (1.08) at the lower end of that range. Within 1.5 eV of the Fermi level it is lowest (0.000) at +1.30 eV.", "The remaining notes are on the crystal's structure and ground state.", "The Rh ions lie on a symmetry axis and, by a rough count from the net moment, may have their d level partly filled. Uniform strains that split it led to no clearly lower state, but no run started from a Jahn–Teller distortion that alternates from ion to ion. So r²SCAN could have missed a gap that needs such a distortion, or an order of the orbitals or charges.", "The ground state leaves out spin–orbit coupling, which is strong on Rh, and can change or remove the moments, and with them the order and any gap."]}, "run_times": {"this_property": ["Our DFT code, r²SCAN single point with density of states, 2 runs (10 atoms, 8×8×8 k-mesh, 14×14×14 k-mesh for the density of states, spin-polarised): 17 to 18 s each on 16 vCPUs (AMD EPYC).", "Of these, the runs added for the analysis of the shells (methods run: r²SCAN) used 4.5 vCPU-minutes.", "Of these, the runs added for the analysis of the Fermi level (methods run: r²SCAN) used 4.8 vCPU-minutes.", "A calculation may also rest on runs that weren't added for it."]}}